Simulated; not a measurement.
{"formula": "Sr6CeO8", "space_group": "Fm-3m", "property": "relaxed structure and formation energy", "method": {"name": "r²SCAN", "program": "dft", "known_error": "On oxides and halides in our tests, it missed measured formation enthalpies by 0.07 eV per atom and volumes by 1% on average."}, "notes": ["A learned potential took the relaxation's first steps, and DFT finished it. No distortion of lower symmetry was looked for, except any that an order of spins or orbitals brings, so the crystal may be unstable against one.", "The hull is built from a list of measured and predicted phases of these elements, in the same method. Most of those were relaxed by a learned potential and then loosely by DFT, which in a few left the potential's cell as it was.", "A label such as O1 counts that element's sites, in the structure's order.", "The formation energy is relative to fcc Sr (ferromagnetic in r²SCAN, unlike the real metal; the moments lower that metal by about 8 meV per Sr atom), fcc Ce and O₂ molecules.", "Our list of phases has no other structure of this formula, so none was compared.", "The gap in r²SCAN is typically 20 to 30% too narrow, by our tests."], "values": {"formation_energy_eV_per_atom": -3.106, "energy_above_hull_meV_per_atom": 37, "cohesive_energy_eV_per_atom": 5.6, "band_gap_eV": 2.89, "gap_is_direct": false, "least_direct_gap_eV": 2.92, "density_g_per_cm3": 4.85, "volume_Å3_per_atom": 18.1, "magnetic_order": "none", "dimensions_of_bonding": 3, "is_polar": false, "nearest_neighbours_Å": {"Ce–O": 2.26, "Sr–O": 2.57}, "neighbours": {"Sr": "6 O (2 at 2.57 and 4 at 2.59 Å) [SrO₆ octahedron, angles 76 to 104°]", "Ce": "6 O at 2.26 Å [CeO₆ octahedron]", "O1": "6 Sr at 2.57 Å", "O2": "1 Ce at 2.26 Å and 4 Sr at 2.59 Å"}, "shortest_distances_of_other_pairs_Å": {"Sr–Sr": 3.63, "Sr–Ce": 3.63}, "lowest_mixture_of_other_formulas": [{"formula": "SrO", "space_group": "Fm-3m", "share_of_atoms": 0.533, "formation_energy_eV_per_atom": -2.976, "structure_is_from": "the Materials Project"}, {"formula": "Sr2CeO4", "space_group": "Pbam", "share_of_atoms": 0.467, "formation_energy_eV_per_atom": -3.335, "structure_is_from": "the Materials Project"}], "energy_above_that_mixture_meV_per_atom": 37}, "structure": {"cell": {"a": 10.28}, "sites": [["Sr", "24d", 0, 0.25, 0.25], ["Ce", "4a", 0, 0, 0], ["O", "8c", 0.25, 0.25, 0.25], ["O", "24e", 0.22, 0, 0]], "relaxed_in": "r²SCAN", "before_relaxation": {"source": "a calculated one from the Alexandria database", "space_group": "Fm-3m", "cell": {"a": 10.36}, "sites": [["Sr", "24d", 0, 0.25, 0.25], ["Ce", "4a", 0, 0, 0], ["O", "8c", 0.25, 0.25, 0.25], ["O", "24e", 0.2197, 0, 0]]}}, "notes_on_the_results": {"notes": ["Through its 6 O, Sr shares edges with 8 Sr and 2 Ce, and corners with 6 Sr (Sr–O–Sr 166 to 180°). Through its 6 O, Ce shares edges with 12 Sr.", "The relaxed crystal is itself among the listed phases, one from Alexandria.", "No moments survive from a start with parallel spins.", "The band gap is indirect, from Γ to X. The least direct gap lies at a point near k = (0.39, 0.39, 0.06). Here k is in the reciprocal axes of the conventional cell."]}, "run_times": {"relaxation_and_ground_state": ["The learned potential PET-MAD, first guess at the structure, which DFT may not use (15 atoms): 23 s on 4 vCPUs (AMD EPYC).", "r²SCAN single point, 2 runs (15 atoms): 4 s (5×5×5 k-mesh) and 10 s (4×4×4 k-mesh, spin-polarised) on 4 vCPUs (AMD EPYC 9R45).", "r²SCAN relaxation (15 atoms, 4×4×4 k-mesh, 4 steps): 25 s on 4 vCPUs (Intel Xeon 6975P-C).", "r²SCAN single point with band energies, 2 runs (15 atoms, 4×4×4 k-mesh): 11 s (bands at 17 k-points) and 21 s (bands at 21 k-points) on 4 vCPUs (Intel Xeon).", "Together these used 6.3 vCPU-minutes."]}}